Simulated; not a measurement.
{"subject": "Segregation of Ti in place of Cu to the (211) twin boundary of CuAl2 (θ phase)", "series": ["Guests in place of Cu at the (211) twin boundary of CuAl2 (θ phase), in which the guest changes", "Ti in place of Cu at the grain boundaries of CuAl2 (θ phase), in which the boundary changes"], "method": "Plane-wave PAW r²SCAN, at a cutoff of 450 eV, with no spin–orbit coupling, zero-point energy or entropy. The periodic cell has 144 sites and one guest for every 0.74 nm² of the boundary, 8.4 Å from its images. Its size is fixed, and its second boundary, whose atoms are held, is 14.1 Å away. The learned potential PET-MAD proposed forms at the boundary from 43 starts. r²SCAN relaxed 7 of those forms, mostly the likeliest to be lowest. The perfect crystal, in a cell of 96 sites, was searched likewise. Throughout, the perfect crystal included, the guest replaces one Cu atom. It may prefer another sort of site, which isn't compared here. A guest beside a vacancy wasn't tried, and a large one may lie lower there. Relaxations ran to 0.015 eV/Å, looser than the program's default, on 5 k-points with a Gaussian smearing of 0.25 eV. Each energy is a single point on 27 k-points, at a smearing of 0.15 eV, with a search for lower electronic states, extrapolated to no smearing. In those the program solves a few k-points and interpolates to the rest, which isn't its default, and the search's trials take a coarser mesh. The other cells' meshes are about as dense. The other methods are such single points on r²SCAN's lowest structures, scaled to their own volume of CuAl2: PBEsol (360 eV, lengths × 1.0011) and RPBE (360 eV, lengths × 1.0199). Neighbours are an element's atoms up to 1.25 times as far as its nearest. A Bader charge is left out where the program warned that the basins are ill-defined. A segregation energy is a form's energy less that of the guest's lowest form in the perfect crystal, so a negative one means that the boundary binds it. Whether the guest would dissolve or precipitate isn't tested.", "known_errors": "In our tests on 6 cases in conducting compounds, twice the area moved the lowest segregation energy by 0.03 eV on average (3% of the mean size, and at most 0.05 eV), and the change in the work of separation by 0.02 eV on average (2% of the mean size, and at most 0.03 eV). Harder searches on other potentials found a form over 0.05 eV lower, in the bulk or at the boundary, in 1 of 20 random cases, and on the faces in 1 of 20. The wider cells were of NiAl, RuAl and TiN, the searches were in those, ZrN and TaN, and neither had a silicide or an antisite.", "lab_check": "Too few measurements could be compared to pass or fail our segregation energies in conducting compounds. Against the only one, a loosely measured free energy in NiAl, r²SCAN bound the guest too strongly, by 438% of the measured size.", "clean_boundary": {"method": "r²SCAN", "crystal": "θ phase", "disorientation_deg": 68.16, "energy_J_m2": 0.283, "excess_volume_A": -0.0, "work_of_separation_J_m2": 2.2, "roomiest_hole_radius_A": 2.11, "roomiest_hole_radius_in_the_bulk_A": 1.85, "repeat_in_coincidence_cells": 1, "found_by": "A search of 873 trials on interatomic potentials, ranked by the learned PET-MAD, varied the grains' slide, the boundary's number of atoms and its repeat, at the crystal's composition. r²SCAN relaxed the lowest candidates, and this is the lowest of those that ended soundly, or the simplest that ties with it."}, "doubts": ["Some of these results are doubtful; see the notes after them."], "in_the_perfect_crystal": [{"form": "in place of Cu", "r²SCAN": {"site_without_the_guest": {"neighbours": "2 Cu at a mean 2.40 Å and 8 Al at a mean 2.56 Å", "Voronoi_volume_A3": 12.1}, "guest_to_neighbours_A": {"Cu": [2.42, 2.42], "Al": [2.65, 2.65, 2.65, 2.65, 2.66, 2.66, 2.66, 2.66]}, "guest_Voronoi_volume_A3": 13.3, "largest_move_of_the_host_A": 0.11, "guest_Bader_charge_e": 0.63}}], "at_the_boundary": [{"form": "in place of Cu, 0.9 Å from the plane (the roomiest site)", "such_places_per_nm2": 2.71, "note": "The guest has moved to a site of the host's other element, or that element has taken its own, so this is more than one defect.", "r²SCAN": {"site_without_the_guest": {"neighbours": "2 Cu at a mean 2.42 Å and 8 Al at a mean 2.58 Å", "Voronoi_volume_A3": 12.7}, "guest_off_that_site_A": 2.7, "guest_to_neighbours_A": {"Al": [2.59, 2.68, 2.71, 2.75, 2.81, 2.87, 2.92, 2.97], "Cu": [2.66, 2.76, 2.95]}, "guest_Voronoi_volume_A3": 16.2, "largest_move_of_the_host_A": 2.5, "guest_Bader_charge_e": 1.02, "segregation_energy_eV": -1.16}}, {"form": "in place of Cu, 1.8 Å from the plane (the roomiest site)", "such_places_per_nm2": 2.71, "r²SCAN": {"site_without_the_guest": {"neighbours": "2 Cu at a mean 2.42 Å and 8 Al at a mean 2.58 Å", "Voronoi_volume_A3": 12.7}, "guest_off_that_site_A": 0.41, "guest_to_neighbours_A": {"Cu": [2.43, 2.56], "Al": [2.54, 2.59, 2.62, 2.68, 2.72, 2.79, 2.79, 2.82, 2.95]}, "guest_Voronoi_volume_A3": 13.9, "largest_move_of_the_host_A": 0.34, "segregation_energy_eV": -0.73}}, {"form": "in place of Cu, 0.7 Å from the plane", "such_places_per_nm2": 2.71, "r²SCAN": {"site_without_the_guest": {"neighbours": "3 Cu at a mean 2.42 Å and 8 Al at a mean 2.67 Å", "Voronoi_volume_A3": 12.7}, "guest_to_neighbours_A": {"Cu": [2.44, 2.46, 2.51], "Al": [2.68, 2.69, 2.71, 2.73, 2.75, 2.75, 2.86, 2.93, 2.96]}, "guest_Voronoi_volume_A3": 13.7, "largest_move_of_the_host_A": 0.26, "segregation_energy_eV": -0.73}}, {"form": "in place of Cu, 0.9 Å from the plane", "such_places_per_nm2": 2.71, "r²SCAN": {"site_without_the_guest": {"neighbours": "2 Cu at a mean 2.49 Å and 8 Al at a mean 2.55 Å", "Voronoi_volume_A3": 12.4}, "guest_off_that_site_A": 0.74, "guest_to_neighbours_A": {"Al": [2.53, 2.57, 2.63, 2.68, 2.74, 2.78, 2.82, 2.98, 3.13], "Cu": [2.72, 2.75, 3.26]}, "guest_Voronoi_volume_A3": 15.1, "largest_move_of_the_host_A": 0.71, "segregation_energy_eV": -0.49}}, {"form": "in place of Cu, 1.6 Å from the plane (the tightest site)", "such_places_per_nm2": 2.71, "r²SCAN": {"site_without_the_guest": {"neighbours": "3 Cu at a mean 2.48 Å and 7 Al at a mean 2.52 Å", "Voronoi_volume_A3": 11.9}, "guest_off_that_site_A": 0.77, "guest_to_neighbours_A": {"Al": [2.57, 2.6, 2.65, 2.69, 2.76, 2.9, 3.04, 3.13], "Cu": [2.58, 2.61, 2.68, 3.19]}, "guest_Voronoi_volume_A3": 15.0, "largest_move_of_the_host_A": 0.79, "guest_Bader_charge_e": 0.95, "segregation_energy_eV": -0.32}}, {"form": "in place of Cu, 2.8 Å from the plane", "such_places_per_nm2": 2.71, "r²SCAN": {"site_without_the_guest": {"neighbours": "2 Cu at a mean 2.40 Å and 8 Al at a mean 2.55 Å", "Voronoi_volume_A3": 12.0}, "guest_to_neighbours_A": {"Cu": [2.39, 2.46], "Al": [2.58, 2.6, 2.63, 2.64, 2.65, 2.65, 2.67, 2.69]}, "guest_Voronoi_volume_A3": 13.2, "largest_move_of_the_host_A": 0.15, "segregation_energy_eV": -0.12}}, {"form": "in place of Cu, 3.1 Å from the plane", "such_places_per_nm2": 2.71, "r²SCAN": {"site_without_the_guest": {"neighbours": "2 Cu at a mean 2.44 Å and 8 Al at a mean 2.53 Å", "Voronoi_volume_A3": 11.9}, "guest_to_neighbours_A": {"Cu": [2.41, 2.51], "Al": [2.57, 2.6, 2.61, 2.61, 2.63, 2.64, 2.65, 2.67]}, "guest_Voronoi_volume_A3": 13.1, "largest_move_of_the_host_A": 0.17, "segregation_energy_eV": 0.02}}], "lowest_form": {"segregation_energy_eV": {"r²SCAN": -0.73, "PBEsol": -0.62, "RPBE": -0.62}, "agreement": "The methods agree on the sign. In r²SCAN, PBEsol and RPBE the boundary binds the guest. They span 0.11 eV, or 15% of the largest."}, "cohesion": {"method": "The cell is parted at the weakest cut that was found for the clean boundary (others may be as weak) by 13 Å of vacuum, with a dipole correction, and relaxed. The change in the work of separation is the guest's energy on the faces less that in its lowest form at the boundary (Rice and Wang's measure), so a positive one strengthens it and a negative one embrittles it. This is ideal brittle parting, with no plasticity, and it matters only as far as the guest gathers there. r²SCAN relaxed 3 of the potential's forms on the faces.", "lab_check": "Too few measurements could be compared to pass or fail our changes to cohesion in conducting compounds. r²SCAN had the right sign for 0 of 2 guests that mechanical tests find to strengthen NiAl's boundaries, or for 2 of 2 with the guest left where the cut finds it. No other compound was checked.", "doubts": ["Some of these results are doubtful; see the notes after them."], "with_the_guest_in_its_lowest_form_on_or_just_under_either_face": {"form": "in place of Cu, 0.6 Å beneath the outermost plane of a face that ends in Al and Cu, though open to the vacuum", "r²SCAN": {"site_without_the_guest": {"neighbours": "2 Cu at a mean 2.42 Å and 7 Al at a mean 2.56 Å"}, "guest_off_that_site_A": 0.44, "guest_to_neighbours_A": {"Cu": [2.54, 2.66, 2.66], "Al": [2.65, 2.7, 2.72, 2.75, 2.79, 2.84, 2.9]}, "largest_move_of_the_host_A": 1.3, "change_in_work_function_eV": 0.17, "segregation_energy_eV": -1.05}, "change_in_work_of_separation_eV_per_guest": {"r²SCAN": -0.32, "PBEsol": -0.19, "RPBE": -0.09}, "at_this_coverage": {"r²SCAN": {"J_m2": -0.07, "percent_of_the_clean_work": -3.2}}, "agreement": "The methods agree on the sign. In r²SCAN, PBEsol and RPBE it lowers the work of separation of the boundary. They span 0.23 eV, or 72% of the largest."}, "with_the_guest_left_where_that_cut_finds_it": "the same form", "notes_on_the_results": {"doubts": ["A form that counts on the faces moves three or more of the host's atoms by over 0.6 Å in this narrow cell, so its energy may depend on the coverage. "]}}, "structure": {"about": "The lowest form at the boundary, relaxed in r²SCAN, in Å, from the guest outwards. The boundary is normal to z.", "cell": [[6.84, -4.802, 0.0], [1.689, 9.603, 0.0], [0.0, 0.0, 28.107]], "atoms": "Ti 0.00 0.00 0.00; Cu -1.61 1.63 -0.80; Al -0.08 -2.54 -0.05; Cu 1.47 -1.42 1.55; Al 2.54 -0.24 -0.43; Al 0.76 2.50 -0.11; Al -2.56 -0.78 0.05; Al 0.77 1.15 -2.34; Al -1.49 1.57 1.76; Al 1.39 1.07 2.17; Al -0.86 -1.01 2.49; Al -1.44 -1.03 -2.36; Al 1.36 -1.57 -2.71; Cu -1.60 1.51 -3.22; Cu -2.40 -3.27 -0.81; Al 2.96 -2.95 0.21; Cu -0.10 -0.05 -4.30; Al -1.64 4.04 0.02; Al 3.90 1.96 0.26; Al -2.37 -3.18 1.85; Cu 2.28 3.42 1.61; Al -0.16 -3.80 -2.32; Al 0.62 -3.75 2.34; Al -0.07 3.74 2.59; Al 1.47 -1.32 4.13; Al -0.69 3.80 -2.54; Cu -2.37 0.49 3.94; Al -0.02 1.36 4.47; Al 3.87 0.74 -2.57; Cu -3.94 -1.70 -1.94; Cu -3.10 3.10 -1.98; Al 2.28 3.26 -2.91; Cu 0.73 4.87 0.41; Cu 2.99 -2.85 2.77; Cu 3.77 1.92 2.79; Cu -2.43 -3.26 -3.23; Cu -0.86 -0.96 5.08; Al 1.43 -5.09 -0.46; Al 2.27 0.82 -4.80; Al -0.07 2.43 -4.97; Al -0.92 -2.34 -4.96; Al 2.97 -4.07 -2.54; Al -3.06 4.27 2.25; Al -0.89 -3.43 4.49; Al 2.95 0.80 4.90; Cu 1.41 -1.51 -5.41; Al -2.45 0.31 -5.26; Al -3.22 -1.84 4.59; Al 2.31 3.50 4.15; Al -2.37 2.95 4.60; Al -3.12 3.02 -4.51; Al -3.95 -1.78 -4.53; Cu -0.03 3.84 5.13; Al 1.43 -4.00 -4.81; Al 2.88 -5.33 2.26; Cu 0.73 4.77 -4.36; Al 2.13 -3.99 4.91; Cu 0.63 -2.43 6.27; Cu 2.24 3.28 -5.46; Cu -1.53 5.30 3.97; Al -0.10 0.00 -6.85; Cu 1.48 2.37 6.27; Al 0.64 0.05 6.88; Al -2.36 0.59 6.49; Al -1.61 5.13 -5.25; Al 2.97 -1.56 6.83; Al -1.72 -2.07 7.23; Al -0.88 2.73 7.24; Al 2.89 -0.50 -7.24; Cu 2.88 -2.97 -6.63; Al -1.62 2.67 -7.17; Cu 3.73 1.83 -6.65; Al -2.46 -2.11 -7.18; Al 1.39 2.14 -7.58; Al 0.55 -2.64 -7.58; Cu 2.98 0.91 7.44; Cu -2.45 0.35 -7.80; Al -0.20 -4.75 6.90; Al 0.76 4.82 -6.88; Al -1.52 5.41 6.51; Cu 2.14 -3.89 7.44; Cu -0.96 -1.13 -8.98; Al 0.64 -2.35 8.79; Al -0.87 0.36 9.08; Al 2.04 -5.30 -7.26; Cu -3.22 -0.52 8.64; Al 1.49 2.45 8.80; Cu -1.61 5.15 -7.79; Al 2.14 -6.36 6.83; Al 1.39 -0.28 -9.47; Cu -0.12 3.67 -8.97; Al -0.96 1.35 -9.60; Al 2.14 -0.25 9.57; Cu -2.37 4.28 8.64; Al -3.25 1.95 9.29; Al 2.89 -2.92 -9.19; Al 3.74 1.88 -9.19; Cu -1.71 -1.95 9.79; Cu -0.86 2.84 9.78; Al -1.81 -3.45 -9.60; Al -0.04 5.16 9.09; Cu 1.37 2.19 -10.13; Cu 0.53 -2.61 -10.13; Al -3.30 -0.80 -9.92; Al 0.54 -5.08 -9.48; Al 1.29 -5.05 9.56; Cu 0.66 1.30 10.84; Al -2.46 4.00 -9.92; Cu -0.18 -3.50 10.84; Al -0.22 -0.96 11.50; Al -0.97 -1.12 -11.53; Al -3.18 -0.37 11.22; Cu 2.88 0.73 -11.29; Al -2.40 6.75 9.29; Al 2.05 -2.76 11.56; Al 2.90 2.04 11.56; Al -1.59 1.78 11.86; Al -0.13 3.68 -11.52; Al 2.08 -1.60 -11.86; Al 0.63 3.85 11.50; Al -2.45 1.57 -11.82; Cu 2.04 -4.07 -11.30; Al -2.34 4.43 11.22; Al 0.53 1.02 -12.26; Cu 2.16 -0.33 12.12; Al -2.43 -3.02 11.86; Al 2.93 3.20 -11.86; Al -0.31 -3.78 -12.27; Cu -3.28 -0.74 -12.47; Cu 1.32 -5.13 12.12; Cu 0.54 1.04 13.29; Cu -2.44 4.06 -12.47; Al -1.61 6.38 -11.82; Cu -0.31 -3.76 13.29; Cu -0.98 2.51 -13.71; Al -1.79 0.14 13.90; Cu -1.82 -2.30 -13.71; Al 0.61 -1.41 -14.03; Al 2.87 0.84 -13.83; Al -3.31 3.01 13.60; Al -4.16 -1.79 13.60; Al 1.45 3.39 -14.03; Al 2.03 -3.96 -13.83; Al -0.94 4.94 13.90"}, "notes_on_the_results": {"doubts": ["A form at the boundary that relaxed about 0.4 eV lower isn't counted, since in it the guest or a host's atom moved to the other element's site."]}, "run_times": ["relaxations with the learned potential PET-MAD, which propose the guest's sites, 3 runs (96 to 144 atoms): 52 to 204 s each on 16 vCPUs (AMD EPYC).", "r²SCAN relaxation, 18 runs (96 to 144 atoms): 84 to 1,989 s each on 8 vCPUs (AMD EPYC, Intel Xeon).", "r²SCAN single point, with a search for lower electronic states, in the DFT code (96 atoms): 375 s on 8 vCPUs (AMD EPYC).", "r²SCAN single point, with a search for lower electronic states, in the DFT code, 8 runs (96 to 144 atoms): 161 to 1,726 s each on 16 vCPUs (AMD EPYC, Intel Xeon, Intel Xeon 6975P-C).", "PBEsol stresses of the perfect crystal, for its lattice, in the DFT code (6 atoms): 51 s on 16 vCPUs (AMD EPYC).", "PBEsol single point, with a search for lower electronic states, in the DFT code, 2 runs (96 atoms): 158 to 250 s each on 8 vCPUs (AMD EPYC).", "RPBE stresses of the perfect crystal, for its lattice, in the DFT code (6 atoms): 49 s on 16 vCPUs (AMD EPYC).", "RPBE single point, with a search for lower electronic states, in the DFT code, 2 runs (96 atoms): 138 to 142 s each on 8 vCPUs (AMD EPYC).", "r²SCAN single point, with a search for lower electronic states, in the DFT code, 2 runs (144 atoms): 36 to 58 s each on one H100.", "PBEsol single point, with a search for lower electronic states, in the DFT code (144 atoms): 364 s on 16 vCPUs (Intel Xeon).", "PBEsol single point, with a search for lower electronic states, in the DFT code (144 atoms): 15 s on one H200.", "RPBE single point, with a search for lower electronic states, in the DFT code (144 atoms): 266 s on 16 vCPUs (AMD EPYC).", "RPBE single point, with a search for lower electronic states, in the DFT code (144 atoms): 18 s on one H200.", "r²SCAN relaxation, 3 runs (144 atoms): 702 to 1,218 s each on 16 vCPUs (Intel Xeon).", "r²SCAN single point, with a search for lower electronic states, in the DFT code (144 atoms): 44 s on one H200.", "PBEsol single point, with a search for lower electronic states, in the DFT code, 2 runs (144 atoms): 22 to 34 s each on one H100.", "RPBE single point, with a search for lower electronic states, in the DFT code, 2 runs (144 atoms): 25 to 27 s each on one H100."]}